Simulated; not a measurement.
{"material": "I4/mcm TiSb₂(110) on Pm-3m Pd₃Sn(111)", "family": "joints between two conductors", "design": {"substrate": "Pd3Sn", "film": "TiSb2", "fit": 1}, "method": "One abrupt interface between two stoichiometric slabs in vacuum, at 0 K, with the film strained to the substrate. Each crystal was relaxed beforehand in r²SCAN+rVV10 in VASP. The learned potential PET-MAD ranked its faces and endings, and with D3 chose the arrangement, and but for a ferromagnet set the film's thinning and inner displacements and each slab's far face, which DFT holds as they are. r²SCAN+rVV10 in our DFT code (PAW, 480 eV, dipole correction) relaxed up to 6 Å on each side of the interface, and the same atoms of each slab alone, for up to three pairs of endings. The values are those of the pair with the highest work of separation less what its two cuts cost in the potential.", "check_against_measurements": {"summary": "The works were compared with published values for 30 pairs. The 6 pairs of solid elements, whose values rest on estimated surface energies, were 0.27 J/m² off (root mean square), but the 24 of a metal on a carbide, nitride or boride, mostly measured as liquid drops and then raised by 28% (the median by which the solid metals' calculated surface energies exceed their liquids' measured surface tensions), were 1.3 J/m² too high on average, and their differences hardly beat predicting none (1.15 against 1.26 J/m²). The work functions of 41 faces, nearly all of elements, were 0.31 eV off, and 0.11 eV too low on average. Works between other compounds, and the distance, are unchecked. About a fifth of the library was added after this comparison: most of its magnets, ordered alloys and semimetals, every crystal of over 24 atoms, and those with Pr, Nd or a noble gas.", "properties": {"work of separation": {"bar": "missed, with an error in a change of 1.18 J/m², against a bar of 0.45 and 1.44 for predicting no change", "least_change_taken_as_resolved": "1.45 J/m²"}, "contact potential": {"bar": "missed, with an error in a change of 0.41 eV, against a bar of 0.30 and 0.82 for predicting no change", "least_change_taken_as_resolved": "0.45 eV"}}}, "known_limit": "Where a line on other endings gives only their values, their warnings weren't printed. Such an ending may have a field, charge in its bands, next to no gap or rearranged atoms, as about half of those in a test of junctions did.", "warnings": ["Nothing tests whether the two crystals would react, or whether this interface could be grown. Other faces, endings or oxygen contents can give very different values."], "substrate": {"formula": "Pd3Sn", "space_group": "Pm-3m", "lattice_lengths_A": [3.993, 3.993, 3.993], "face": "(111)", "cells_in_the_ending": 1, "outer_planes_before_relaxing": "Pd₃Sn, Pd₃Sn at 2.3 Å", "bare_work_function_eV": 4.73}, "film": {"formula": "TiSb2", "space_group": "I4/mcm", "lattice_lengths_A": [6.677, 6.677, 5.785], "face": "(110)", "cells_in_the_ending": 1, "outer_planes_before_relaxing": "Sb, Ti₂ at 0.9 Å, Sb at 1.9 Å", "bare_work_function_eV": 4.61}, "fit": "1 cell of TiSb₂(110) on 1 of Pd₃Sn(111), with [1-11] along [10-1], in 27.6 Å² and 38 atoms; the film is strained by +3.6% and −2.4% in the plane and +0.1% along its normal", "values": {"work_of_separation_J_per_m2": 2.45, "shortest_distance_across_A": 2.58, "contact_potential_eV": -0.12}, "standard_errors": {}, "definitions": {"work_of_separation_J_per_m2": "The energy to part the interface into two relaxed slabs, with the film still strained.", "shortest_distance_across_A": "The shortest distance between an atom of the substrate and one of the film.", "contact_potential_eV": "The film's work function less the substrate's, on the bare faces that join."}, "search": ["the learned potential PET-MAD, with D3's dispersion, relaxed 32 placings of 2 pairs of endings, and has a work of separation of 2.68 J/m² for this one", "Pd₃Sn ends, before relaxing and in one cell of its face, in Pd₃Sn, Pd₃Sn at 2.3 Å", "TiSb₂ ends, before relaxing and in one cell of its face, in Sb, Ti₂ at 0.9 Å, Sb at 1.9 Å"], "other_endings": ["in the same DFT with TiSb₂ ending in Sb₂, Sb at 1.4 Å, Ti₂ at 2.4 Å, which ranks 0.27 J/m² behind: contact potential +0.24 eV and work of separation 2.18 J/m²"], "bonding": "shortest distance across 2.58 Å (Sb–Pd, the film's atom first); contacts within 1.17 times their covalent radii and 0.7 Å of both atoms' shortest: Sb–Pd 10.9 per nm² at 2.58–2.64 Å, Ti–Pd 14.5 per nm² at 3.07–3.10 Å, Ti–Sn 7.2 per nm² at 3.10–3.11 Å", "structure": {"cell_A": [[5.647, 0.0, 0.0], [-2.824, 4.89, 0.0], [0.0, 0.0, 38.4]], "symbols": "Pd Pd Pd Sn Pd Pd Pd Sn Pd Pd Pd Sn Pd Pd Pd Sn Pd Pd Pd Sn Sb Sb Sb Ti Ti Sb Sb Sb Sb Ti Ti Sb Sb Sb Sb Ti Ti Sb", "substrate_atoms": 20, "positions_from_the_learned_potential_A": [[4.24, 0.81, 7.47], [2.82, 3.26, 7.46], [1.41, 0.81, 7.46], [-0.0, 3.26, 7.37], [1.4, 2.45, 9.71], [-0.0, 4.89, 9.72], [-1.41, 2.45, 9.72], [-2.82, 4.89, 9.69], [-1.41, 4.08, 12.0], [-0.0, 1.63, 12.0], [1.41, 4.08, 12.0], [2.82, 1.63, 12.0], [4.25, 0.81, 14.3], [2.84, 3.26, 14.31], [1.42, 0.82, 14.28], [-0.0, 3.25, 14.26], [1.38, 2.47, 16.57], [-0.01, 4.84, 16.57], [-1.35, 2.46, 16.63], [2.82, 4.88, 16.61], [4.19, 2.39, 31.02], [1.51, 0.91, 31.03], [1.46, 4.08, 29.71], [0.03, 1.64, 28.66], [-1.37, 4.09, 28.67], [2.86, 1.66, 27.83], [2.74, 4.83, 26.32], [0.15, 3.37, 26.32], [2.86, 1.65, 24.88], [-1.38, 4.1, 23.96], [0.04, 1.65, 23.97], [1.45, 4.1, 23.04], [4.15, 2.4, 21.62], [1.56, 0.91, 21.63], [1.44, 4.09, 20.02], [0.03, 1.64, 19.25], [-1.39, 4.08, 19.25], [2.83, 1.62, 18.61]], "relaxed_positions_A": [[4.24, 0.81, 7.47], [2.82, 3.26, 7.46], [1.41, 0.81, 7.46], [-0.0, 3.26, 7.37], [1.4, 2.45, 9.71], [-0.0, 4.89, 9.72], [-1.41, 2.45, 9.72], [-2.82, 4.89, 9.69], [-1.41, 4.08, 12.0], [0.0, 1.63, 12.0], [1.41, 4.08, 12.0], [2.82, 1.63, 12.0], [4.25, 0.82, 14.33], [2.84, 3.27, 14.33], [1.42, 0.83, 14.28], [-0.01, 3.26, 14.24], [1.36, 2.45, 16.58], [-0.03, 4.84, 16.57], [-1.36, 2.47, 16.65], [2.79, 4.87, 16.64], [4.19, 2.39, 31.03], [1.51, 0.9, 31.04], [1.46, 4.08, 29.72], [0.04, 1.64, 28.66], [-1.37, 4.09, 28.68], [2.86, 1.65, 27.84], [2.74, 4.82, 26.33], [0.15, 3.37, 26.33], [2.86, 1.65, 24.89], [-1.37, 4.09, 23.96], [0.04, 1.65, 23.97], [1.46, 4.1, 23.03], [4.16, 2.39, 21.64], [1.57, 0.92, 21.64], [1.45, 4.1, 20.04], [0.04, 1.65, 19.25], [-1.38, 4.1, 19.26], [2.83, 1.63, 18.6]], "largest_force_eV_per_A": 0.024}, "run_times": ["structure search with the learned potential PET-MAD and D3 (38 atoms): 130 s on 16 vCPUs (AMD EPYC).", "r²SCAN+rVV10 relaxation of a slab in our DFT code, 5 runs (18 to 38 atoms): 23 to 79 s each on 16 vCPUs (AMD EPYC).", "r²SCAN+rVV10 single point of a slab in our DFT code, 5 runs (18 to 38 atoms): 37 to 330 s each on 16 vCPUs (AMD EPYC, Intel Xeon)."]}